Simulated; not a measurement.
{"material": "amorphous Zn₇₉Ga₁₅W₆ oxide", "family": "amorphous oxide semiconductors", "design": {"base": "Zn", "second": "Ga", "second_percent": 15, "third": "W", "third_percent": 6, "fourth": null, "fourth_percent": 0}, "nominal_atomic_percent": {"Ga": 6.83, "O": 54.44, "W": 2.73, "Zn": 35.99}, "method": "The learned potential PET-MAD-S 1.6 cooled 6 melts of about 98 atoms (starting temperature 2400 to 3200 K) at 52 to 70 K/ps, with its pressure corrected to DFT's, to 45% of their starting temperature, and then to 300 K in a few ps. r²SCAN+rVV10 then relaxed each glass's atoms and volume at 0 K. Springs kept the hot anions from pairing. So fast a quench leaves more disorder than a real glass has, and the composition may really crystallise or unmix. VASP then calculated the cells in r²SCAN+rVV10 at one k-point, without spin. A cell counts as relaxed if no force is over 0.15 eV/Å. A learned potential proposes how the ions follow a strain or a field, and directions in which it slides are pinned. That can leave one cell's modulus a fifth too high. The moduli are Voigt's averages, an upper bound. Neighbours are counted within 1.32 times the cation's usual distance to its three nearest anions, and their means are over the cations. The mean bond length averages each kind of bond's median. The formation energy is from the elements' crystals and molecules, whose runs had their own cutoff and k-meshes, with no correction. The electrons' responses are plain r²SCAN's. ε∞ is from our DFT code, by perturbation theory on a 3×3×3 mesh, with the cells as VASP had relaxed them. The ions' part of κ is VASP's, with Born charges from a finite field at one k-point. The spectrum is VASP's, of independent electrons on a 3×3×3 mesh, with the empty bands raised by HSE06's shift. Tauc's line is fitted where α is 30,000 to 200,000 per cm, and no gap is given where it ends well below the cells' lowest transitions. The index is at 633 nm, from our DFT code's ε∞, with that spectrum's dispersion.", "check_against_measurements": {"summary": "Against measurements on dense films and bulk glasses of oxides and oxynitrides, this method's mean error, and its root-mean-square error in a change, were: density 1% low and 5% (45 cases); Young's modulus 18% low and 21% (29 cases); index 1% high and 3% (34 cases); dielectric constant κ 3% low and 37% (76 cases); Tauc gap 13% low and 23% (31 cases, and 1 with no value). Over amorphous materials of all sorts, they were 1% high and 2% for 50 bond lengths, and 1% high and 13% for 53 coordination numbers. No formation energy or thermal conductivity was compared. Those cases had ε∞ from VASP's finite field at one k-point, so the index and κ with our DFT code's ε∞ haven't been compared with measurements.", "properties": {"density": {"bar": "met", "least_change_taken_as_resolved": "12%"}, "Young's modulus": {"bar": "missed, with an error in a change of 21% (23% among films), against a bar of 11% and 64% for predicting no change", "least_change_taken_as_resolved": "26%"}, "refractive index": {"bar": "missed, with an error in a change of 4.1% among films, against a bar of 3.5% and 19% for predicting no change", "least_change_taken_as_resolved": "7%"}, "dielectric constant κ": {"bar": "missed, with an error in a change of 37% (45% among films), against a bar of 15% and 90% for predicting no change", "least_change_taken_as_resolved": "57%"}, "mean bond length": {"bar": "missed, with an error in a change of 2.7% among films, against a bar of 2% and 22% for predicting no change", "least_change_taken_as_resolved": "4%"}, "mean coordination number": {"bar": "missed, with an error in a change of 13% (15% among films), against a bar of 10% and 69% for predicting no change", "least_change_taken_as_resolved": "17%"}}}, "density_g_per_cm3": {"mean": 5.745, "standard_error": 0.05, "cells": 6}, "youngs_modulus_gpa": {"mean": 90.966, "standard_error": 2.219, "cells": 6}, "refractive_index": {"mean": 2.086, "standard_error": 0.006, "cells": 4}, "static_dielectric_constant": {"mean": 13.605, "standard_error": 0.221, "cells": 4}, "mean_coordination": {"mean": 4.306, "standard_error": 0.021, "cells": 6}, "mean_bond_length_angstrom": {"mean": 1.962, "standard_error": 0.003, "cells": 6}, "formation_energy_ev_per_atom": {"mean": -1.703, "standard_error": 0.003, "cells": 6}, "reuss_lower_bound_on_youngs_modulus_gpa": 84.187, "neighbours": {"Ga": {"O": {"number": 4.425, "median_distance_angstrom": 1.888}}, "O": {"Ga": {"number": 0.553, "median_distance_angstrom": 1.888}, "W": {"number": 0.278, "median_distance_angstrom": 1.903}, "Zn": {"number": 2.775, "median_distance_angstrom": 1.983}}, "W": {"O": {"number": 5.562, "median_distance_angstrom": 1.903}}, "Zn": {"O": {"number": 4.189, "median_distance_angstrom": 1.983}}}, "notes_on_the_results": {"remarks": ["HSE06's highest filled and lowest empty levels at Γ, which may be a defect's, lie 3.06, 2.76, 3.09, 2.94 eV apart in the cells. It puts the six levels on each side of the gap 1.20 eV further apart, on average, than r²SCAN does.", "No Tauc gap is given, since the fitted line ends below the cells' lowest transitions.", "The cells' own indices are 2.079, 2.080, 2.081, 2.104, and those cells' mean density is 5.797 g/cm³."]}, "run_times": ["r²SCAN response to a field in our DFT code, 4 runs (97 to 100 atoms): 26 to 29 s each on one H100."]}